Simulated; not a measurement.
{"formula": "Cu2HgSiS4", "space_group": "Pmn2_1", "property": "point defect", "of": {"defect": "La on Hg's site"}, "method": {"name": "HSE06 supercell at one k-point, with the atoms held where r²SCAN left them after a search in PBEsol, and corrected for its size", "program": "VASP 6.6.1, with our DFT code for the band gap and the permittivities, and pydefect 0.10.1 for the correction", "known_error": "Twenty donors' levels were 0.13 eV from measured ones on average, but the eight deeper than 0.1 eV were 0.3 off and the worst 1.2."}, "notes": ["Charges from +1 to −1 were calculated, in a supercell of 64 atoms whose images lie 11.8 Å apart. There, at one mean-value k-point, away from Γ, VASP relaxed nine defect structures with PBEsol, and then, with r²SCAN, the best at each charge that the defect held. A relaxation stops, often at its first step in the second functional, once it is predicted to gain under 4 meV more in the first or 8 meV in the second, and that gain is counted. One that runs out of steps may have up to 50 meV left. The size correction (after Kumagai and Oba) uses a static permittivity of 10.2 to 15.0 by axis.", "VASP then ran HSE06 on three of the defect's structures and on the perfect cell, with the atoms held. Those are the states that were stable in r²SCAN or might become so, and the hybrid hasn't tested any other charge. The valence-band top is the perfect cell's highest level, moved by r²SCAN's step from its k-point to the true top, and the gap of 1.6 eV is HSE06's by our DFT code. These values leave out spin–orbit coupling, which hardly changes the ground state's gap.", "A DX centre isn't ruled out, since the search has missed that deep state of charge −1 in other such donors. Only the nearest neighbours are listed, so longer bonds may be left out.", "A shallow level's depth isn't the hybrid's own, since the model takes its mass and permittivity from the study in r²SCAN.", "The remaining notes are on the crystal's structure and ground state.", "r²SCAN puts Cu's and Ag's filled d levels too high, so such a compound's gap is typically 0.6 to 1.1 eV too narrow, and can close."], "caution": "Some of these results are doubtful; see the notes after them.", "values": {"host_band_gap_eV": 1.64, "stable_charges": [1, 0], "further_charges_may_be_stable": true, "transition_levels": [{"charges": "+1/0", "above_valence_band_eV": 1.62, "below_conduction_band_eV": 0.02, "kind": "shallow donor"}]}, "structure": {"cell": {"a": 7.609, "b": 6.447, "c": 6.266}, "sites": [["Cu", "4b", 0.2489, 0.1734, 0], ["Hg", "2a", 0, 0.3478, 0.4948], ["Si", "2a", 0, 0.6813, 0.0055], ["S", "2a", 0, 0.3576, 0.0893], ["S", "2a", 0, 0.7116, 0.6647], ["S", "4b", 0.2228, 0.8407, 0.1362]], "relaxed_in": "r²SCAN", "starting_structure": "a calculated one from the Materials Project"}, "ground_state": {"method": "r²SCAN", "program": "our DFT code", "energy_above_hull_meV_per_atom": 0, "magnetic_order": "none"}, "notes_on_the_results": {"notes": ["As the Fermi level rises through the gap, the defect's charge goes from +1 to 0. (+1/0) is shallow: no deeper state of its electron was found, and a hydrogen-like model with a calculated band mass of 0.22 free-electron masses binds it by roughly 0.02 eV. No negative state was found to be stable in the gap (though −1 misses by only 0.03 eV).", "Counting from the valence-band top, the study from r²SCAN's energies, in the same gap, has (+1/−1) at 1.52 eV.", "At a charge of +1, it has 4 S at 2.75 to 2.82 Å, where Hg had 4 S at 2.54 to 2.59 Å, and lies 0.4 Å off the site.", "At a charge of −1 at least one starting structure didn't settle, or rearranged the whole cell, and is left out. Where La has a partly filled d or f shell, its levels are less sure, since its structures and spins are r²SCAN's, and a hybrid too can misplace such a shell."]}, "run_times": {"this_property": ["Our DFT code, r²SCAN single point (16 atoms, 36 k-points): 13 s on 4 vCPUs (AMD EPYC).", "Our DFT code, HSE06 single point with band energies (16 atoms, 54 k-points, bands at 2 k-points): 2.4 min on 16 vCPUs (AMD EPYC).", "Our DFT code, r²SCAN single point with band energies (16 atoms, 64 k-points, bands at 4 k-points): 13 s on 4 vCPUs (AMD EPYC).", "Our DFT code, r²SCAN DFPT Γ-point phonons, permittivity and Born charges with their ground state (16 atoms, 120 k-points, 504-point k-mesh for the density and further k-points of its own for the field's response): 3.1 min on 16 vCPUs (AMD EPYC).", "pydefect, finite-size charge corrections, 11 runs: 2 s each on 4 vCPUs, summing to 22 s.", "Its runs, timed or not, include those on the perfect crystal, and the semilocal search for the defect's structures."]}}